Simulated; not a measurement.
{"formula": "Cs2BaV2O7", "space_group": "R-3m", "property": "band gap", "method": {"name": "HSE06, without phonons or spin–orbit coupling, but for the values that name the coupling", "program": "dft"}, "notes": ["Coordinates of k are in the reciprocal axes of the conventional cell."], "structure": {"cell": {"a": 6.57, "c": 22.858}, "sites": [["Cs", "6c", 0, 0, 0.259], ["Ba", "3a", 0, 0, 0], ["V", "6c", 0, 0, 0.4218], ["O", "3b", 0, 0, 0.5], ["O", "18h", 0.1395, 0.8605, 0.6031]], "relaxed_in": "r²SCAN", "starting_structure": "a calculated one from the Alexandria database"}, "values": {"band_gap_eV": 5.09, "gap_type": "indirect", "valence_top_at": "Γ", "conduction_bottom_at": "zone-boundary point k = (0, 0.5, 1)", "least_direct_gap_eV": 5.17, "least_direct_gap_at": "Γ", "band_gap_with_spin_orbit_eV": 5.09}, "ground_state": {"method": "r²SCAN", "program": "dft", "energy_above_hull_meV_per_atom": 45, "band_gap_eV": 3.9, "magnetic_order": "none"}, "notes_on_the_results": {"notes": ["Spin–orbit coupling doesn't change the gap in r²SCAN on this structure, and so is taken not to change HSE06's."], "on_the_method": {"known_error": "In our tests on 35 oxides of early transition metals to which it gave over 4 eV, HSE06's gap was always wider than the measured one, mostly an edge of absorption, by 1.0 eV on average."}}, "run_times": {"this_property": ["HSE06 single point with band energies (12 atoms, 25 k-points, bands at 4 k-points): 16 s on 16 vCPUs (Intel Xeon).", "r²SCAN+SOC single point with band energies (12 atoms, 36 k-points, with a search for the band edges over many further k-points): 11 s on 16 vCPUs (Intel Xeon).", "Together these used 7.2 vCPU-minutes.", "Of these, the runs added for a study of the band edges with spin–orbit coupling (methods run: r²SCAN+SOC) used 2.9 vCPU-minutes.", "A calculation may also rest on runs that weren't added for it."]}}